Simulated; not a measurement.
{"film": "amorphous InGaZnO₄ of low density (5.53 g/cm³)", "defect": "an added O₂ molecule", "series": "O₂ molecules in amorphous InGaZnO₄ of low density (5.53 g/cm³), from site to site", "method": "Plane-wave PAW DFT in our DFT code, at the one k-point (¼, ¼, ¼) and at the film's own fixed lattice. r²SCAN found the structures, with the middle of a smooth cutoff at 330 eV in the searches and then at 540 eV. HSE06, DD-PBE0 and HISS are single points at those structures, at 510 eV. DD-PBE0 has 1/ε∞ = 0.292 of exact exchange, by the film's calculated ε∞, and HISS is a double range-separated hybrid. An even number of electrons was relaxed without spin, and then tested for a lower magnetic state in r²SCAN, but not in the hybrids. \"HSE06, relaxed\" is no single point, but has each structure converged again in HSE06. At each charge DFT relaxed starting structures about the site. Where a first round of those gave a form of the wanted sort, with an even number of electrons, a learned potential proposed more. The lowest form of that sort was taken, which needn't be the lowest in the cell. Where hops were searched, it then settled, step by step, into any lower minimum that it reaches with its charge kept, either over less than 0.2 eV or, if that minimum is no hop away, by a way no higher than its lowest hop. The film wasn't annealed about it. The two added O stay bonded: as a molecule at 0, a superoxide at −1 and a peroxide at −2. Unlike other even forms, the molecule was relaxed with spin, as a triplet, and has to keep at least 1.4 of its spin of 2 on its own atoms. Two separate added O may lie lower, and so may the charge −4, as two oxide ions. The first starts lay within about 3.5 Å of the chosen O, and were followed wherever they relaxed to. No dispersion correction was added, which would lower a molecule's energy in the film. Its turning and rattling are treated as harmonic vibrations, which is crude in a wide void. A formation energy has the Fermi level at the same method's conduction edge, counts O from ½O₂ at rest, and has Kumagai and Oba's correction for a charge's images. A level (q/q′) is the Fermi level at which those charges' lowest forms tie. Unless they say otherwise, levels are counted from the same method's conduction edge in the perfect cell, with its atoms at rest, so a positive one is in the band. The valence edge is that cell's highest filled level, and a level under it means that the holes would rather be in the band. Two charges' forms may lie at different places, and what is calculated from both then includes the energy of that move. The edges are from a 2×2×2 mesh through Γ. Electrons that spread over more than a quarter of the atoms are the band's, and give no value. Atoms' charges and spins, lengths and harmonic wavenumbers are r²SCAN's, the last with all but the defect's own atoms held. A free energy adds the ideal gases, those atoms' modes and an O₂'s spin states, less the chosen O's three modes for each O of the film that those atoms include or replace, and no other change in the film's vibrations or edges. To see whether the glass itself had relaxed, each of r²SCAN's forms was undone and relaxed, which can miss a gain. A form one hop away wasn't, and may include one. It's the end of a hop that was recorded, and others may end lower. In, Ga and Zn count as bonded to O, F or N within 2.65, 2.35 and 2.5 Å, and to Cl within 0.35 more. Two anions are bonded within 2.1 Å, or 2.3 with Cl. A metal's count of O leaves out an added O₂. Its bond to O is broken or made if it passes that length by 0.15 Å on both sides. Coordinates are in Å from the middle of the defect's anions, or from the O that has most of a lone hole, as are a form's distances to the chosen site and to other forms. The film's change leaves out any atom that is added or taken out, with its bonds.", "film's_making": "The film is modelled by 8 cubic, periodic and stoichiometric cells of 168 atoms, with no surface and no hydrogen of their own. A learned potential cooled each from a melt, at 10 K/ps from 1,900 to 700 K, in a swollen box that it then released, which left it less dense, with wider voids. r²SCAN relaxed the cells to zero pressure, though a cube keeps a shear stress of about 1 GPa, and aged them: it put a vacancy (neutral, and +2) or a proton at each O, or a hydride beside each metal atom, relaxed, undid that and relaxed again, and kept any form that was over 0.04 eV lower with no O–O or metal–metal bond. A wider search can still find lower ones. A sputtered or ALD film isn't made so, and its structure may differ.", "known_errors": "At 30 sites of ten such defects in three compositions, r²SCAN's search was repeated with up to twice the starts and other random shakes. Of their 55 forms, 51 kept their energy within 0.05 eV. The other four differed by 0.3 to 0.5 eV (20 to 35% of r²SCAN's mean gap), two each way, so a search can miss a lower form. In cells four times as large, relaxed again in r²SCAN at the lower cutoff and with no new search, 55 formation energies moved by 0.13 eV, and 39 levels by 0.12 (root mean squares; both about 9% of that gap). Those of charged added O, of two holes and of two trapped electrons moved by up to 0.5. At the same structures, 16 r²SCAN levels differed in VASP by 0.04 eV, and 47 formation energies by 0.08 (root mean squares; 3 and 6% of that gap). From each method's conduction edge, 27 two-electron levels of added O, and of N, F or Cl in an O's place, lay on average 0.60 eV higher in r²SCAN than in the RPA with G₀W₀'s edge, and 0.42 higher in HSE06 (20 and 14% of G₀W₀'s gap). DD-PBE0's and HISS's differed from the RPA's by 2 and 4% of it (root mean squares).", "lab_check": "No energy or level of this defect in an amorphous film was compared with a measurement, so those and their trends with composition are unchecked. We found no sound measured energy of a peroxide of In, Ga or Zn. In crystals, the enthalpies of making Li₂O₂, SrO₂ and BaO₂ from their metals' oxides and O₂ were compared with measured ones, at 298 K and with r²SCAN's harmonic modes. HSE06's were too high by 0.29 eV for each added O (a root mean square; 49% of their size), which misses our bar of 0.2 eV, DD-PBE0's by 49%, HISS's by 41% and r²SCAN's by 27%. HSE06's changes between metals were off by 17% of the measured changes, within our bar of 50%. HSE06's gap of amorphous InGaZnO₄ is 21% under measured ones, and DD-PBE0's and HISS's are 8 to 9% over.", "cell": {"atoms": "In24 Ga24 Zn24 O96", "side_Å": 13.11, "film's_density_g/cm³": 5.53}, "site": "cell 1, site 157, an O that was chosen beside its cell's widest void", "cell's_gap_eV": {"r²SCAN": 1.36, "HSE06": 2.53, "DD-PBE0": 3.64, "HISS": 3.42, "HSE06, relaxed": 2.61}, "calculated_static_permittivity_in_the_correction": 11.0, "charges": [{"charge": "0", "starting_structures": "28", "it_is": "a triplet O₂ molecule", "bonds": ["O–O at 1.204 Å"], "its_anions": [{"atom": "O", "its_metals_(and_how_many_O_each_has)": "none", "Bader_charge_e": 0.0, "spin": 0.99}, {"atom": "O", "its_metals_(and_how_many_O_each_has)": "none", "Bader_charge_e": -0.03, "spin": 0.96}], "from_the_chosen_site_Å": 2.87, "film's_change": {"furthest_move": "O by 0.04 Å"}, "atoms_within_3.5_Å_xyz": "O -0.45 0.28 0.29; O 0.45 -0.28 -0.29; O -1.11 -2.56 0.78; O 1.90 2.28 0.36; O -1.41 0.80 -2.74; O -1.09 3.19 -0.77", "its_own_atoms'_wavenumbers_cm⁻¹": [1613, 121, 108, 87, 56, 43], "formation_energy_eV": {"r²SCAN": -0.13, "HSE06": 0.1, "DD-PBE0": 0.09, "HISS": 0.06, "HSE06, relaxed": 0.09}, "to_add_for_a_free_energy_eV": {"against": "0.2 bar of O₂", "100 °C": 0.53, "250 °C": 0.72}}, {"charge": "−1", "starting_structures": "14, of which 5 shared their charge with a band, or had another spin on the molecule", "it_is": "a superoxide ion", "bonds": ["O–O at 1.320 Å"], "its_anions": [{"atom": "O", "its_metals_(and_how_many_O_each_has)": "Ga at 2.13 Å (4 O)", "Bader_charge_e": -0.35, "spin": 0.5}, {"atom": "O", "its_metals_(and_how_many_O_each_has)": "In at 2.33 Å (5 O)", "Bader_charge_e": -0.41, "spin": 0.45}], "from_the_chosen_site_Å": 3.12, "film's_change": {"furthest_move": "O by 0.70 Å", "move_over_0.5_Å": "1 O"}, "atoms_within_3.5_Å_xyz": "O -0.19 0.54 0.32; O 0.19 -0.54 -0.32; Ga -1.32 1.99 -0.75; In -1.18 -1.12 -2.11; O -1.10 0.98 -2.26; O -2.60 -1.48 -0.43; O -0.41 -2.58 1.80; O -0.41 3.29 0.15; O -3.05 1.56 0.00; O -2.70 -0.81 1.95; O 0.02 -2.85 -1.92; In 0.84 1.23 -3.15; O 1.71 2.52 -1.71", "its_own_atoms'_wavenumbers_cm⁻¹": [1192, 422, 282, 196, 194, 124], "highest_filled_Kohn–Sham_level,_where_it's_over_the_valence_edge_and_lies_at_the_defect,_from_the_conduction_edge_eV": {"r²SCAN": -0.45, "HSE06": -1.62, "DD-PBE0": -2.75, "HISS": -2.66, "HSE06, relaxed": -1.49}, "formation_energy_eV": {"r²SCAN": 0.05, "HSE06": 0.22, "DD-PBE0": -0.23, "HISS": -0.17, "HSE06, relaxed": 0.19}, "of_which_the_images'_correction_in_r²SCAN_eV": 0.14, "to_add_for_a_free_energy_eV": {"against": "0.2 bar of O₂", "100 °C": 0.69}}, {"charge": "−2", "starting_structures": "40, of which 3 shared their charge with a band, or had no bond to hold it", "it_is": "a peroxide ion", "bonds": ["O–O at 1.537 Å"], "its_anions": [{"atom": "O", "its_metals_(and_how_many_O_each_has)": "Ga at 1.92 Å (4 O), In at 2.60 Å (5 O)", "Bader_charge_e": -0.65}, {"atom": "O", "its_metals_(and_how_many_O_each_has)": "Zn at 1.94 Å (3 O), Ga at 2.04 Å (4 O), In at 2.37 Å (4 O)", "Bader_charge_e": -0.78}], "from_the_chosen_site_Å": 5.0, "film's_change": {"furthest_move": "O by 1.40 Å", "move_over_0.5_Å": "3 O and 1 In", "bonds_broken": "3 In–O and 1 Zn–O", "bonds_made": "1 In–O and 2 Zn–O"}, "atoms_within_3.5_Å_xyz": "O -0.19 -0.60 -0.44; O 0.19 0.60 0.44; Ga 0.78 0.67 -1.51; Zn 1.32 -0.19 1.81; In -1.27 2.42 0.06; O -0.75 1.83 -1.90; O 2.49 -0.50 -1.11; In 1.72 -2.36 -0.51; O -2.29 1.23 1.47; O 1.59 -2.05 1.55; O 2.10 2.03 -1.24; O 2.98 0.84 1.50; O 1.09 0.17 -3.29", "its_own_atoms'_wavenumbers_cm⁻¹": [816, 495, 438, 312, 270, 134], "highest_filled_Kohn–Sham_level,_where_it's_over_the_valence_edge_and_lies_at_the_defect,_from_the_conduction_edge_eV": {"HSE06, relaxed": -1.89}, "formation_energy_eV": {"r²SCAN": -0.05, "HSE06": -0.1, "DD-PBE0": -1.07, "HISS": -1.08, "HSE06, relaxed": -0.18}, "of_which_the_images'_correction_in_r²SCAN_eV": 0.4, "to_add_for_a_free_energy_eV": {"against": "0.2 bar of O₂", "100 °C": 0.74}}], "between_the_charges'_forms_in_r²SCAN_Å": {"0 and −1": 1.2, "0 and −2": 3.4, "−1 and −2": 4.5}, "levels_from_the_conduction_edge_eV": {"(0/−2)": {"r²SCAN": 0.04, "HSE06": -0.1, "DD-PBE0": -0.58, "HISS": -0.57, "HSE06, relaxed": -0.13}, "(0/−1)": {"r²SCAN": 0.19, "HSE06": 0.12, "DD-PBE0": -0.32, "HISS": -0.23, "HSE06, relaxed": 0.1}, "(−1/−2)": {"r²SCAN": -0.1, "HSE06": -0.32, "DD-PBE0": -0.83, "HISS": -0.91, "HSE06, relaxed": -0.37}}, "correlation_energy_U,_the_second_electron's_level_less_the_first's_eV": {"r²SCAN": -0.29, "HSE06": -0.44, "DD-PBE0": -0.51, "HISS": -0.68, "HSE06, relaxed": -0.46}, "stablest_of_these_charges_at_the_conduction_edge,_before_any_hop": {"r²SCAN": "0", "HSE06": "−2", "DD-PBE0": "−2", "HISS": "−2", "HSE06, relaxed": "−2"}, "those_methods_agree_on_it": false, "note_on_the_runs": "A run of rough relaxations has up to four, with the time of all and the steps of the longest.", "run_times": ["rough r²SCAN relaxations of a search, in our DFT code, 8 runs (168 to 170 atoms): 42 to 2,990 s each on 8 vCPUs (AMD EPYC, Intel Xeon).", "rough r²SCAN relaxations of a search, in our DFT code, 28 runs (168 to 170 atoms): 75 to 3,113 s each on 4 vCPUs (AMD EPYC, Intel Xeon).", "relaxations with a learned potential, and not DFT, 2 runs (170 atoms): 6 to 9 s each on one shared H100.", "r²SCAN relaxation and single point, in our DFT code (170 atoms): 676 s on 16 vCPUs (Intel Xeon).", "single points in HSE06, DD-PBE0, HISS, with the search for lower states, in our DFT code, 3 runs (170 atoms): 46 to 147 s each on one H100.", "HSE06 relaxation and single point, in our DFT code, 3 runs (170 atoms): 33 to 69 s each on one H100.", "r²SCAN force constants by finite differences, in our DFT code, 4 runs (168 to 170 atoms): 436 to 4,092 s each on 8 vCPUs (Intel Xeon).", "r²SCAN relaxation and single point, in our DFT code, 2 runs (170 atoms): 204 to 862 s each on 8 vCPUs (AMD EPYC, Intel Xeon).", "the molecule O₂ in each method, in our DFT code (2 atoms): 229 s on 8 vCPUs (AMD EPYC).", "r²SCAN relaxation and single point, in our DFT code (168 atoms): 12 s on one H200.", "single points in HSE06, DD-PBE0, HISS, with the search for lower states, in our DFT code (168 atoms): 39 s on one H200.", "HSE06 relaxation and single point, in our DFT code (168 atoms): 20 s on one H200.", "single points in r²SCAN, HSE06, DD-PBE0, HISS, with the search for lower states, in our DFT code (168 atoms): 120 s on one H200.", "single points in HSE06, with the search for lower states, in our DFT code (168 atoms): 39 s on one H200."]}